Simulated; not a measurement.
{"material": "amorphous SiO₂/largely crystalline HfO₂ with an oxide layer of 75% Tm and 25% Po", "family": "dipole layers between amorphous silica and largely crystalline hafnia", "design": {"dopant": "Po", "codopant": "Tm", "share": 75}, "added_cations_1e14_per_cm2": {"Po": 1.81, "Tm": 5.44}, "method": "Learned potentials made this structure. NEP89 quenched the two films, and PET-MAD relaxed them, and then, with every mass set to 25 u, melted the middle of the stack at 5000 K, held it at 3200 K for 4.5 ps, cooled it to 1400 K in 9 ps and then to 100 K, and relaxed it. r²SCAN in our DFT code at 500 eV (PAW, Γ point, dipole correction) then relaxed it for up to 12 steps, towards 0.12 eV/Å. Atoms tagged 0 stayed where the potentials put them, and those tagged 2 moved as one body. The undoped stacks' and crystalline oxides' values were calculated beforehand in our DFT code, with the same PAW files. A threshold shift is the vacuum step of a blank, which is the same stack with a layer of HfO₂, less this stack's. The learned potential is poor for open 4f shells, so it melted Lu in place of Tm, and only the DFT relaxation tells the two apart. There Tm is trivalent, with its 4f electrons held in the core, so their levels are left out of the gap.", "check_against_measurements": "This method missed its check: for six elements, differences between mean shifts were 0.32 V off, where 0.25 was allowed and predicting no change gives 0.44. That supports a large change's direction, and not its size. The other quantities are unchecked. No measured shift was compared for Po. No measured shift was compared for Tm.", "limits": "There is no silicon channel, gate metal or fixed charge, and the layer was put at the interface by hand. The potentials have no explicit long-range electrostatics. PET-MAD's energies favour large dipoles more than r²SCAN's do, so it probably exaggerates differences between layers. The slab's free faces can set its gap. The melt's height is fixed by an assumed volume for each oxide, which the added thickness mostly repeats.", "note": "This is one small glass. Its step scatters from glass to glass by 0.6 to 1.2 V, depending on the layer, so only the mean of many is a prediction. A state's shares are as our DFT code divides it among the atoms, and another division would give other shares.", "caution": "Some of these results are doubtful; see the notes after them.", "zero_of_the_shifts": "The blank only adds HfO₂ to HfO₂, which should shift nothing, yet its vacuum step lies 0.26 ± 0.05 V from that of the stack with no layer, for an unknown cause. So the zero of these shifts is unsure by about that much, and those from the blank were mostly more negative than the measured ones.", "threshold_shift_of_all_cells_V": {"mean": -0.529, "standard_error": 0.073, "cells": 125, "mean_from_the_stack_with_no_layer": -0.262}, "r2SCAN": {"vacuum_step_hafnia_less_silica_eV": -1.485, "slab_gap_eV": 3.3, "highest_filled_state_shares": {"Si": 0.02, "O": 0.91, "Hf": 0.01, "Po": 0.05, "Tm": 0.01}, "lowest_empty_state_shares": {"Si": 0.03, "O": 0.5, "Hf": 0.01, "Po": 0.45, "Tm": 0.01}, "threshold_shift_V": 0.112, "largest_force_left_eV_per_angstrom": 0.182, "dopants": {"Po": {"effective_coordination_number": 4.24, "oxygen_bond_angstrom": 2.108, "share_of_its_oxygens_on_Si": 0.78, "share_of_its_oxygens_on_Hf": 0.11}, "Tm": {"effective_coordination_number": 5.69, "oxygen_bond_angstrom": 2.23, "share_of_its_oxygens_on_Si": 0.44, "share_of_its_oxygens_on_Hf": 0.78}}, "Si_O_Si_bridges": 39, "oxygens_on_one_Si": 18, "O_O_bonds": 0}, "structure_from_the_learned_potentials": {"cell_angstrom": [10.5, 10.5, 29.0], "elements": "Si Si Si O Si O Si O O O O Si Si Si Si O O Si O Si Si O O Si O Si O O Si O O Si O Si O Si Si O Si Si Si O O O O O O O O Si O O O O Si O O O O O O O O O O O O O O O O O O Hf Hf O O O O O O O O O Hf O O O O O O O O Hf O O O Hf O Hf O O Hf O Hf Hf Hf O O O Hf O O Hf Hf O O Hf O O Hf Hf O O O Hf Hf O O Hf Hf O Hf O O O O Hf Hf O O Hf O O Po O O O Po O O O Tm O Tm Tm O O O O O O Tm Tm Tm", "tags": "101111000111011101011101101001101000010001110000010101001001000001010111211112112111222122212111221211221122222222112222112121111211212112121221111111111111111111111", "positions_angstrom": [[2.931, 3.22, 16.496], [4.583, 10.281, 6.027], [4.373, 7.115, 10.313], [10.191, 0.057, 11.94], [6.54, 0.58, 11.806], [8.273, 3.915, 9.99], [7.96, 3.932, 8.413], [3.571, 0.845, 5.27], [2.392, 4.998, 7.532], [2.755, 4.786, 16.236], [5.785, 6.95, 9.531], [4.845, 9.586, 16.652], [2.43, 1.911, 5.786], [3.675, 10.077, 10.908], [5.09, 2.924, 10.402], [3.171, 0.617, 9.775], [4.439, 0.126, 7.63], [6.684, 7.144, 15.681], [9.932, 1.533, 7.286], [8.698, 5.048, 11.076], [9.183, 10.121, 10.728], [4.621, 6.81, 11.889], [4.771, 2.489, 8.808], [1.057, 10.216, 12.76], [5.952, 6.724, 14.291], [3.667, 1.329, 8.432], [3.204, 6.285, 9.58], [2.744, 3.464, 5.358], [8.448, 7.494, 6.584], [7.62, 10.002, 11.176], [2.407, 10.089, 11.896], [3.612, 7.319, 6.315], [9.885, 6.66, 13.185], [7.721, 10.218, 5.846], [0.664, 5.128, 5.666], [2.115, 6.365, 8.363], [6.062, 6.389, 8.053], [7.174, 1.076, 13.196], [2.249, 4.91, 5.907], [8.604, 1.15, 8.139], [9.87, 1.815, 5.682], [5.52, 4.441, 10.71], [9.863, 8.767, 10.175], [8.894, 6.401, 10.234], [9.361, 3.34, 5.345], [0.924, 1.578, 5.217], [7.606, 2.42, 7.955], [9.434, 7.773, 7.862], [8.337, 8.736, 5.544], [9.854, 7.374, 9.361], [4.711, 6.505, 7.193], [6.356, 1.949, 10.894], [7.852, 10.403, 7.459], [6.058, 0.235, 16.446], [9.651, 4.77, 6.088], [9.295, 4.494, 7.661], [0.736, 6.573, 9.17], [6.132, 10.405, 5.501], [3.072, 6.178, 5.258], [7.549, 5.117, 12.272], [4.128, 8.732, 5.728], [7.008, 7.414, 7.278], [8.808, 6.131, 5.754], [6.715, 4.896, 8.042], [2.352, 7.602, 7.324], [5.018, 10.449, 11.774], [8.712, 0.802, 5.103], [9.374, 3.804, 18.115], [2.51, 1.845, 7.414], [9.147, 0.804, 9.615], [4.317, 10.213, 18.123], [9.829, 4.275, 11.945], [8.513, 1.648, 23.824], [3.019, 6.957, 19.74], [8.099, 10.185, 19.832], [9.415, 6.874, 18.318], [1.452, 6.82, 18.238], [8.483, 3.398, 21.87], [0.822, 8.396, 16.389], [9.633, 8.712, 20.236], [0.828, 8.634, 23.897], [1.868, 1.528, 19.619], [6.711, 3.347, 17.968], [9.506, 3.728, 14.625], [4.637, 5.136, 22.354], [8.516, 8.64, 23.833], [8.48, 10.387, 21.878], [8.859, 1.691, 16.747], [5.757, 3.389, 22.057], [3.267, 1.64, 23.836], [8.486, 6.898, 21.868], [0.698, 0.026, 17.787], [0.513, 6.892, 22.068], [2.867, 3.402, 19.804], [4.353, 1.672, 20.175], [8.09, 7.965, 15.441], [3.268, 8.631, 23.824], [7.227, 6.889, 23.45], [6.999, 8.575, 19.814], [9.893, 5.144, 22.355], [3.915, 2.595, 15.329], [8.737, 9.684, 17.957], [7.221, 3.394, 23.45], [3.234, 6.87, 21.876], [8.115, 6.935, 19.844], [3.128, 10.337, 19.801], [9.893, 8.639, 22.367], [3.227, 10.393, 21.879], [3.228, 3.38, 21.87], [3.266, 5.127, 23.83], [9.894, 1.642, 22.362], [0.826, 1.642, 23.892], [0.824, 5.142, 23.888], [7.224, 10.391, 23.458], [0.2, 8.606, 18.353], [1.368, 3.642, 18.393], [0.505, 3.392, 22.071], [1.978, 10.387, 23.467], [6.078, 8.637, 23.882], [0.506, 10.389, 22.084], [8.082, 3.356, 19.632], [8.198, 10.447, 16.211], [6.072, 5.14, 23.879], [1.813, 8.814, 19.598], [8.514, 5.148, 23.821], [0.271, 5.27, 18.809], [0.264, 1.936, 18.216], [5.711, 8.209, 16.491], [9.503, 5.123, 20.324], [1.976, 6.883, 23.461], [10.068, 7.878, 14.718], [3.446, 9.39, 15.856], [4.636, 1.641, 22.36], [1.793, 5.236, 20.192], [6.074, 1.646, 23.883], [9.596, 1.758, 19.968], [0.644, 6.173, 15.304], [4.644, 8.635, 22.357], [0.266, 4.937, 13.725], [5.752, 10.39, 22.073], [9.713, 10.018, 15.095], [1.977, 3.388, 23.459], [5.759, 6.886, 22.059], [4.316, 5.036, 20.13], [3.125, 2.276, 13.352], [2.036, 3.938, 13.377], [1.715, 2.087, 16.524], [1.343, 1.012, 13.762], [5.542, 5.219, 12.824], [3.911, 3.197, 17.92], [1.045, 8.94, 13.732], [7.085, 1.424, 19.633], [2.485, 6.87, 16.36], [4.216, 8.609, 20.326], [5.417, 5.143, 18.215], [5.476, 1.62, 18.249], [3.991, 6.738, 18.016], [7.046, 5.265, 19.648], [6.88, 5.827, 16.644], [3.789, 2.696, 11.362], [3.908, 8.66, 10.22], [6.798, 3.712, 14.457], [1.426, 10.397, 15.738], [7.984, 3.85, 16.221], [8.134, 2.986, 13.129]]}, "structure_after_r2SCAN": {"cell_angstrom": [10.5, 10.5, 29.0], "elements": "Si Si Si O Si O Si O O O O Si Si Si Si O O Si O Si Si O O Si O Si O O Si O O Si O Si O Si Si O Si Si Si O O O O O O O O Si O O O O Si O O O O O O O O O O O O O O O O O O Hf Hf O O O O O O O O O Hf O O O O O O O O Hf O O O Hf O Hf O O Hf O Hf Hf Hf O O O Hf O O Hf Hf O O Hf O O Hf Hf O O O Hf Hf O O Hf Hf O Hf O O O O Hf Hf O O Hf O O Po O O O Po O O O Tm O Tm Tm O O O O O O Tm Tm Tm", "tags": "101111000111011101011101101001101000010001110000010101001001000001010111211112112111222122212111221211221122222222112222112121111211212112121221111111111111111111111", "positions_angstrom": [[2.292, 3.445, 16.344], [4.583, 10.281, 6.027], [4.355, 7.186, 10.226], [10.126, 0.117, 11.862], [6.386, 0.494, 11.922], [8.186, 3.911, 10.001], [7.96, 3.932, 8.413], [3.571, 0.845, 5.27], [2.392, 4.998, 7.532], [2.09, 4.975, 15.892], [5.795, 6.954, 9.527], [4.196, 9.67, 16.461], [2.43, 1.911, 5.786], [3.578, 10.024, 10.839], [5.035, 2.907, 10.422], [3.124, 0.665, 9.788], [4.439, 0.126, 7.63], [6.164, 7.311, 15.549], [9.932, 1.533, 7.286], [8.531, 5.081, 11.083], [9.086, 10.119, 10.723], [4.514, 6.944, 11.799], [4.771, 2.489, 8.808], [0.975, 10.157, 12.636], [5.545, 6.764, 14.167], [3.667, 1.329, 8.432], [3.202, 6.287, 9.563], [2.744, 3.464, 5.358], [8.448, 7.494, 6.584], [7.542, 10.02, 11.259], [2.271, 9.819, 11.755], [3.612, 7.319, 6.315], [9.636, 6.741, 13.039], [7.721, 10.218, 5.846], [0.664, 5.128, 5.666], [2.115, 6.365, 8.363], [6.062, 6.389, 8.053], [6.92, 0.86, 13.416], [2.249, 4.91, 5.907], [8.604, 1.15, 8.139], [9.87, 1.815, 5.682], [5.44, 4.429, 10.641], [9.752, 8.755, 10.187], [8.856, 6.37, 10.184], [9.361, 3.34, 5.345], [0.924, 1.578, 5.217], [7.606, 2.42, 7.955], [9.434, 7.773, 7.862], [8.337, 8.736, 5.544], [9.829, 7.364, 9.361], [4.711, 6.505, 7.193], [6.288, 1.958, 11.127], [7.852, 10.403, 7.459], [5.322, 0.344, 16.154], [9.651, 4.77, 6.088], [9.295, 4.494, 7.661], [0.738, 6.599, 9.185], [6.132, 10.405, 5.501], [3.072, 6.178, 5.258], [7.328, 5.226, 12.206], [4.128, 8.732, 5.728], [7.008, 7.414, 7.278], [8.808, 6.131, 5.754], [6.715, 4.896, 8.042], [2.352, 7.602, 7.324], [4.877, 10.382, 11.783], [8.712, 0.802, 5.103], [8.711, 3.87, 17.898], [2.51, 1.845, 7.414], [9.054, 0.805, 9.63], [3.615, 10.374, 17.876], [9.566, 4.25, 12.023], [7.732, 1.848, 23.585], [2.268, 7.178, 19.523], [7.383, 10.382, 19.497], [8.713, 7.079, 18.081], [0.748, 7.043, 18.054], [7.702, 3.598, 21.631], [0.172, 8.615, 16.227], [8.88, 8.914, 19.984], [0.048, 8.834, 23.658], [1.139, 1.805, 19.502], [6.018, 3.574, 17.743], [9.034, 3.91, 14.582], [3.857, 5.336, 22.115], [7.736, 8.84, 23.594], [7.7, 10.587, 21.639], [7.826, 1.924, 16.102], [4.977, 3.589, 21.818], [2.487, 1.84, 23.597], [7.705, 7.098, 21.629], [0.105, 0.254, 17.625], [-0.268, 7.092, 21.829], [2.175, 3.677, 19.595], [3.628, 1.85, 19.898], [7.533, 8.174, 15.233], [2.488, 8.831, 23.585], [6.446, 7.089, 23.211], [6.29, 8.758, 19.456], [9.112, 5.344, 22.116], [3.447, 2.734, 15.393], [8.071, 10.033, 17.619], [6.441, 3.594, 23.211], [2.453, 7.07, 21.637], [7.402, 7.132, 19.593], [2.435, 10.535, 19.564], [9.112, 8.839, 22.128], [2.447, 10.593, 21.64], [2.448, 3.58, 21.631], [2.486, 5.327, 23.591], [9.113, 1.842, 22.123], [0.046, 1.842, 23.653], [0.043, 5.342, 23.649], [6.444, 10.591, 23.219], [-0.527, 8.837, 18.137], [0.735, 3.882, 18.114], [-0.275, 3.592, 21.832], [1.197, 10.587, 23.228], [5.297, 8.837, 23.643], [-0.274, 10.589, 21.845], [7.357, 3.524, 19.406], [7.481, 10.627, 15.646], [5.292, 5.34, 23.64], [1.074, 9.036, 19.409], [7.733, 5.348, 23.582], [-0.441, 5.472, 18.546], [-0.3, 2.122, 18.147], [5.118, 8.323, 16.316], [8.794, 5.308, 20.062], [1.196, 7.083, 23.222], [9.537, 8.034, 14.547], [2.796, 9.355, 15.699], [3.856, 1.841, 22.121], [1.042, 5.441, 19.966], [5.294, 1.846, 23.644], [8.866, 1.921, 19.766], [-0.095, 6.329, 15.364], [3.864, 8.835, 22.118], [-0.084, 5.039, 13.779], [4.972, 10.59, 21.834], [9.229, 10.207, 14.839], [1.196, 3.588, 23.22], [4.978, 7.086, 21.82], [3.587, 5.268, 19.929], [2.91, 2.45, 13.342], [1.661, 3.972, 13.254], [1.114, 2.275, 16.32], [1.345, 0.982, 13.569], [5.301, 5.271, 12.705], [3.243, 3.512, 17.767], [0.712, 8.985, 13.691], [6.357, 1.614, 19.32], [1.847, 7.128, 16.186], [3.481, 8.823, 20.081], [4.752, 5.36, 18.034], [4.771, 1.826, 17.884], [3.281, 6.929, 17.816], [6.336, 5.445, 19.472], [6.335, 6.034, 16.551], [3.734, 2.694, 11.381], [3.923, 8.725, 9.988], [6.293, 3.764, 14.154], [0.837, 10.578, 15.574], [7.361, 4.028, 16.035], [7.842, 2.975, 13.068]]}, "notes_on_the_results": {"known_limit": "Where our DFT code holds a lanthanide's 4f shell in the core, it uses pslibrary's PAW files with an added f projector. That projector was set by agreement with VASP, so a repeat in VASP isn't wholly independent. "}, "run_times": ["melt and quench of 2 cells with the learned potential PET-MAD, 64 runs (165 atoms): 2,279 to 7,648 s each on 4 vCPUs (AMD EPYC, Intel Xeon).", "r²SCAN relaxation in our DFT code, 127 runs (165 atoms): 363 to 1,879 s each on 16 vCPUs (AMD EPYC, Intel Xeon).", "HSE06 single point in our DFT code, 4 runs (165 atoms): 775 to 1,304 s each on 16 vCPUs (AMD EPYC, Intel Xeon)."]}